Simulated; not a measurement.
{"formula": "LiBa4Ta3O12", "space_group": "P6_3mc", "property": "the electronic and static permittivities, Born charges and optical vibrations at Γ", "method": {"name": "the dielectric response, starting from the crystal as relaxed in r²SCAN+D4", "program": "our DFT code", "run_in": "r²SCAN+D4", "as_run": ["Our DFT code calculated the response to a field by perturbation theory in r²SCAN, and the vibrations at Γ from displacements in r²SCAN+D4, for the relaxed crystal."], "by_quantity": ["birefringence: r²SCAN, of the electrons alone, at long wavelengths; in size", "electronic permittivity: r²SCAN", "refractive index: r²SCAN, of the electrons alone, at long wavelengths"], "in_general": "Perturbation theory gives the electronic permittivity and, except in most magnets, the Born charges. Where it can't take the ground state's functional, another stands in. Harmonic vibrations give the ions' part. Against measurements, r²SCAN's electronic permittivity was typically 5% off (HSE06's 2%), at worst 31% high or 66% low, and the top frequency 3%. Across 120 crystals, r²SCAN's static permittivity was typically 4% off below 20, and 21% above. Our DFT code gives the electrons' response and force constants. A repeat uses VASP. Our own scripts take slopes where runs give only forces or Berry phases, impose symmetry and sum rules, find the modes, and apply Gonze and Lee's formulas."}, "notes": ["Our DFT code calculated the response to a field by perturbation theory in r²SCAN, and the vibrations at Γ from displacements in r²SCAN+D4, for the relaxed crystal."], "structure": {"cell": {"a": 5.787, "c": 19.102}, "sites": [["Li", "2a", 0, 0, 0.0238], ["Ba", "2a", 0, 0, 0.1861], ["Ba", "2b", "1/3", "2/3", 0.0444], ["Ba", "2b", "1/3", "2/3", 0.4419], ["Ba", "2b", "1/3", "2/3", 0.82], ["Ta", "2a", 0, 0, 0.3798], ["Ta", "2b", "1/3", "2/3", 0.25], ["Ta", "2b", "1/3", "2/3", 0.6233], ["O", "6c", 0.1692, 0.8308, 0.3105], ["O", "6c", 0.1733, 0.8267, 0.5713], ["O", "6c", 0.1593, 0.8407, 0.9318], ["O", "6c", 0.4989, 0.5011, 0.1926]], "relaxed_in": "r²SCAN+D4", "starting_structure": "a measured one from the Crystallography Open Database"}, "values": {"electronic_permittivity": "4.34 (in r²SCAN)", "static_permittivity": 35.6, "refractive_index": "2.083 (in r²SCAN)", "birefringence": "0.062 (in r²SCAN)", "lowest_optical_vibration_at_Γ_in_cm⁻¹": 36, "highest_vibration_at_Γ_without_the_longitudinal_shift_in_cm⁻¹": 851, "highest_vibration_at_Γ_with_the_longitudinal_shift_in_cm⁻¹": 851}, "notes_on_the_results": {"notes": ["Electronic permittivity ε∞, with the ions held: 4.42 in the plane of a and b and 4.17 along c, with a mean of 4.34. Well below the gap and above the vibrations, the mean gives a refractive index of 2.083, and the birefringence is 0.062, with the lower index for a field along c.", "Born charges in e, as means over directions, with their range over an element's sites: Li +1.27, Ba +2.69 to +3.05, Ta +6.16 to +7.17, O −2.89 to −2.43.", "Static permittivity, with the ions free and the cell held: 41.0 in the plane of a and b and 24.7 along c, with a mean of 35.6. Of the 31.2 that the ions add to the mean, 11.6 comes from the vibration at 185 cm⁻¹ (kinetic energy 74% O and 25% Ta), 5.21 from that at 132 cm⁻¹ (65% Ba, 17% O and 17% Ta) and 3.78 from that at 84 cm⁻¹ (81% Ba). The polar vibrations' mean frequency, weighted by what each adds and taken over inverse squares, is 139 cm⁻¹.", "Optical vibrations at Γ, without the longitudinal shift, run from 36 to 851 cm⁻¹, and number 117. The lowest one's kinetic energy is 50% Ta, 34% Ba and 16% O, and the highest one's 99% O. With the field that a long polar wave brings, the polar vibrations reach 848 cm⁻¹ at most, so the highest frequency is still the 851 of one that isn't polar."]}, "run_times": {"this_calculation": ["Our DFT code, r²SCAN+D4 finite-difference Γ-point phonons with their ground state (40 atoms, 32 k-points): 5.6 min on 16 vCPUs (AMD EPYC).", "Our DFT code, r²SCAN DFPT permittivity and Born charges with their ground state (40 atoms, 32 k-points, 32-point k-mesh for the density and further k-points of its own for the field's response): 40 s on 16 vCPUs (AMD EPYC).", "Together these used 1.7 vCPU-hours."]}}